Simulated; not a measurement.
{"material": "amorphous Si₆₈Ca₂₅Zr₇ oxynitride with 5% N", "family": "silicate glasses and oxynitrides", "design": {"base": "Si", "second": "Zr", "second_percent": 7, "third": "Ca", "third_percent": 25, "fourth": null, "fourth_percent": 0, "nitrogen": 5}, "nominal_atomic_percent": {"Ca": 9.23, "N": 3.15, "O": 59.91, "Si": 25.12, "Zr": 2.59}, "method": "One cell of this glass, which learned potentials quenched from the melt and DFT then relaxed. One cell's values scatter about the glass's. Springs kept the hot anions from pairing. So fast a quench leaves more disorder than a real glass has, and the composition may really crystallise or unmix. VASP then calculated the cells in r²SCAN+rVV10 at one k-point, without spin. A cell counts as relaxed if no force is over 0.15 eV/Å. A learned potential proposes how the ions follow a strain or a field, and directions in which it slides are pinned. That can leave one cell's modulus a fifth too high. The moduli are Voigt's averages, an upper bound. Neighbours are counted within 1.32 times the cation's usual distance to its three nearest anions, and their means are over the cations. The mean bond length averages each kind of bond's median. The formation energy is from the elements' crystals and molecules, whose runs had their own cutoff and k-meshes, with no correction. The electrons' responses are plain r²SCAN's. The spectrum is of independent electrons on a finer mesh, with the empty bands raised by HSE06's shift. Tauc's line is fitted where α is 30,000 to 200,000 per cm, and no gap is given where it ends well below the cells' lowest transitions. The index is at 633 nm, from ε∞ in a finite field, with that spectrum's dispersion.", "check_against_measurements": {"summary": "Against measurements on dense films and bulk glasses of oxides and oxynitrides, this method's mean error, and its root-mean-square error in a change, were: density 1% low and 5% (45 cases); Young's modulus 18% low and 21% (29 cases); index 1% high and 3% (34 cases); dielectric constant κ 3% low and 37% (76 cases); Tauc gap 13% low and 23% (31 cases, and 1 with no value). Over amorphous materials of all sorts, they were 1% high and 2% for 50 bond lengths, and 1% high and 13% for 53 coordination numbers. No formation energy or thermal conductivity was compared.", "properties": {"density": {"bar": "met", "least_change_taken_as_resolved": "12%"}, "Young's modulus": {"bar": "missed, with an error in a change of 21% (23% among films), against a bar of 11% and 64% for predicting no change", "least_change_taken_as_resolved": "26%"}, "refractive index": {"bar": "missed, with an error in a change of 4.1% among films, against a bar of 3.5% and 19% for predicting no change", "least_change_taken_as_resolved": "7%"}, "dielectric constant κ": {"bar": "missed, with an error in a change of 37% (45% among films), against a bar of 15% and 90% for predicting no change", "least_change_taken_as_resolved": "57%"}, "Tauc gap": {"bar": "missed, with an error in a change of 23%, against a bar of 9% and 39% for predicting no change", "least_change_taken_as_resolved": "26%"}, "mean bond length": {"bar": "missed, with an error in a change of 2.7% among films, against a bar of 2% and 22% for predicting no change", "least_change_taken_as_resolved": "4%"}, "mean coordination number": {"bar": "missed, with an error in a change of 13% (15% among films), against a bar of 10% and 69% for predicting no change", "least_change_taken_as_resolved": "17%"}}}, "atoms_in_the_cell": {"Ca": 9, "N": 4, "O": 59, "Si": 25, "Zr": 3}, "density_g_per_cm3": 2.758, "youngs_modulus_gpa": 67.525, "mean_coordination": 4.486, "mean_bond_length_angstrom": 1.894, "formation_energy_ev_per_atom": -2.987, "bulk_modulus_gpa": 43.948, "shear_modulus_gpa": 27.142, "failures": [], "structure_from_the_learned_potential": {"cubic_cell_side_angstrom": 11.213, "positions_angstrom": {"Ca": [[6.702, 0.907, 11.053], [3.319, 3.729, 8.126], [4.416, 2.67, 2.636], [0.141, 1.496, 8.541], [6.668, 8.116, 1.062], [4.633, 6.905, 7.073], [10.589, 6.12, 9.265], [9.898, 9.221, 7.409], [4.74, 6.428, 3.366]], "N": [[1.205, 3.561, 3.926], [10.756, 5.062, 2.823], [4.021, 4.912, 1.114], [1.216, 4.865, 0.561]], "O": [[1.847, 3.908, 6.425], [6.676, 10.514, 1.466], [11.185, 8.703, 10.959], [7.285, 1.867, 8.244], [3.725, 10.923, 6.435], [4.029, 9.098, 10.805], [3.031, 8.552, 8.405], [9.591, 3.069, 7.687], [1.151, 4.458, 9.081], [11.144, 9.613, 4.348], [10.234, 6.439, 0.38], [2.504, 9.969, 4.237], [4.819, 1.8, 7.744], [6.843, 7.326, 3.327], [2.31, 1.569, 7.694], [8.925, 7.227, 7.995], [2.309, 5.955, 2.801], [9.925, 3.505, 5.039], [8.933, 10.779, 6.056], [8.322, 1.161, 1.358], [4.539, 4.823, 6.428], [10.931, 0.035, 0.328], [0.969, 0.483, 5.571], [6.383, 0.36, 6.182], [5.267, 2.551, 0.478], [8.319, 5.057, 6.534], [4.561, 10.948, 3.274], [1.035, 6.087, 4.968], [1.748, 10.299, 10.021], [6.797, 6.274, 10.912], [7.88, 4.253, 9.375], [4.415, 8.06, 5.228], [6.835, 9.53, 4.873], [0.331, 7.886, 8.408], [7.456, 0.611, 3.833], [9.066, 8.155, 4.591], [2.149, 6.515, 7.163], [3.059, 3.292, 10.393], [4.01, 2.54, 5.079], [9.05, 1.889, 10.015], [2.466, 7.316, 0.646], [2.623, 9.972, 1.62], [6.408, 3.003, 6.004], [4.016, 10.961, 9.011], [5.228, 4.423, 9.748], [0.627, 2.356, 10.61], [4.542, 8.155, 2.013], [6.513, 6.105, 8.23], [9.905, 3.899, 0.481], [10.379, 2.206, 2.674], [1.335, 9.134, 6.442], [9.01, 10.152, 2.849], [8.649, 8.623, 0.388], [10.533, 8.122, 2.295], [5.379, 4.319, 3.883], [10.861, 5.229, 6.942], [2.454, 1.186, 3.112], [7.034, 7.257, 6.048], [10.646, 10.618, 8.987]], "Si": [[10.772, 5.072, 1.109], [9.67, 4.201, 6.466], [1.199, 5.37, 6.408], [1.093, 5.241, 3.59], [3.629, 0.664, 7.719], [4.459, 3.84, 11.127], [0.135, 10.21, 10.391], [6.636, 5.314, 9.712], [7.634, 11.001, 5.225], [10.725, 3.454, 3.571], [7.447, 7.966, 4.616], [5.102, 3.779, 5.349], [3.392, 8.612, 1.045], [6.263, 1.766, 7.002], [7.84, 11.172, 2.343], [2.57, 5.748, 1.16], [1.665, 8.05, 7.618], [2.975, 10.892, 2.911], [10.056, 8.057, 0.719], [3.16, 9.711, 9.599], [7.797, 6.43, 7.24], [1.449, 3.737, 10.487], [8.448, 2.821, 8.883], [1.172, 10.153, 5.181], [9.941, 9.016, 3.485]], "Zr": [[2.053, 2.168, 5.124], [4.687, 9.933, 5.003], [10.144, 1.854, 0.673]]}}, "structure_relaxed_by_dft": {"cubic_cell_side_angstrom": 11.205, "positions_angstrom": {"Ca": [[6.684, 0.906, 11.07], [3.312, 3.729, 8.122], [4.368, 2.708, 2.615], [0.152, 1.504, 8.525], [6.663, 8.1, 1.072], [4.631, 6.902, 7.049], [10.58, 6.096, 9.262], [9.905, 9.209, 7.437], [4.732, 6.42, 3.363]], "N": [[1.214, 3.574, 3.912], [10.743, 5.064, 2.824], [4.014, 4.906, 1.111], [1.211, 4.85, 0.566]], "O": [[1.829, 3.89, 6.423], [6.673, 10.493, 1.48], [11.187, 8.699, 10.95], [7.28, 1.884, 8.231], [3.73, 10.918, 6.414], [4.039, 9.109, 10.806], [3.041, 8.541, 8.411], [9.589, 3.079, 7.695], [1.138, 4.448, 9.067], [11.14, 9.592, 4.357], [10.23, 6.437, 0.376], [2.499, 9.961, 4.227], [4.811, 1.813, 7.718], [6.826, 7.314, 3.316], [2.307, 1.569, 7.694], [8.918, 7.214, 7.993], [2.298, 5.969, 2.786], [9.943, 3.492, 5.052], [8.937, 10.749, 6.067], [8.317, 1.156, 1.362], [4.521, 4.818, 6.419], [10.935, 0.03, 0.355], [0.963, 0.478, 5.581], [6.389, 0.357, 6.188], [5.253, 2.544, 0.483], [8.307, 5.051, 6.522], [4.547, 10.952, 3.247], [1.047, 6.091, 4.973], [1.756, 10.301, 10.007], [6.771, 6.278, 10.908], [7.88, 4.266, 9.372], [4.419, 8.057, 5.205], [6.841, 9.517, 4.864], [0.338, 7.867, 8.415], [7.461, 0.605, 3.841], [9.061, 8.124, 4.574], [2.163, 6.501, 7.172], [3.053, 3.298, 10.378], [3.996, 2.535, 5.073], [9.036, 1.886, 10.018], [2.469, 7.312, 0.619], [2.599, 9.959, 1.614], [6.405, 3.006, 5.981], [4.026, 10.96, 8.997], [5.224, 4.413, 9.734], [0.624, 2.347, 10.603], [4.531, 8.155, 2.02], [6.501, 6.103, 8.222], [9.895, 3.896, 0.47], [10.378, 2.202, 2.679], [1.351, 9.124, 6.45], [9.016, 10.139, 2.853], [8.646, 8.619, 0.395], [10.546, 8.114, 2.29], [5.351, 4.321, 3.869], [10.852, 5.241, 6.941], [2.428, 1.188, 3.117], [7.02, 7.248, 6.039], [10.643, 10.623, 8.994]], "Si": [[10.759, 5.07, 1.111], [9.667, 4.203, 6.467], [1.202, 5.365, 6.412], [1.09, 5.256, 3.586], [3.63, 0.665, 7.7], [4.454, 3.836, 11.113], [0.146, 10.21, 10.394], [6.622, 5.316, 9.702], [7.639, 10.982, 5.233], [10.726, 3.457, 3.569], [7.44, 7.953, 4.605], [5.088, 3.775, 5.337], [3.384, 8.609, 1.042], [6.26, 1.775, 6.988], [7.842, 11.158, 2.353], [2.567, 5.745, 1.147], [1.674, 8.037, 7.625], [2.956, 10.889, 2.899], [10.059, 8.05, 0.718], [3.172, 9.713, 9.592], [7.786, 6.424, 7.231], [1.443, 3.732, 10.48], [8.441, 2.827, 8.886], [1.177, 10.138, 5.186], [9.944, 8.997, 3.486]], "Zr": [[2.041, 2.165, 5.121], [4.694, 9.93, 4.971], [10.14, 1.851, 0.68]]}}, "run_times": ["melt and quench on the learned potential PET-MAD-S 1.6 (with VASP's single points, to correct its pressure), 6 runs (98 to 103 atoms): 5,312 to 6,212 s each on 4 vCPUs (AMD EPYC).", "r²SCAN+rVV10 relaxation in VASP, 6 runs (98 to 103 atoms): 256 to 1,857 s each on 16 vCPUs (AMD EPYC, Intel Xeon).", "r²SCAN response to a field in VASP, 4 runs (98 to 103 atoms): 948 to 2,265 s each on 16 vCPUs (AMD EPYC, Intel Xeon).", "r²SCAN+rVV10 force constants in VASP, 4 runs (98 to 103 atoms): 544 to 1,106 s each on 16 vCPUs (AMD EPYC).", "r²SCAN+rVV10 elastic constants in VASP, 6 runs (98 to 103 atoms): 756 to 1,335 s each on 16 vCPUs (AMD EPYC, Intel Xeon).", "HSE06 levels in VASP, 4 runs (98 to 103 atoms): 191 to 234 s each on 16 vCPUs (AMD EPYC, Intel Xeon).", "r²SCAN optical spectrum in VASP, 4 runs (98 to 103 atoms): 519 to 629 s each on 16 vCPUs (AMD EPYC).", "r²SCAN response to a field in VASP (again, by damped steps, as the Born charges had missed their sum rule) (100 atoms): 3,150 s on 16 vCPUs (AMD EPYC)."]}